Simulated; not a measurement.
{"formula": "MgPd2ZnGa", "space_group": "P2_1/m", "property": "orbital make-up of the electronic states", "method": {"name": "r²SCAN, with Löwdin's projections of the states", "program": "our DFT code", "known_error": "In our tests on 61 crystals, our DFT code and VASP agreed within 0.05 eV on a centre and 1 point on a share nine times in ten, but another choice of orbitals often changes a share by 10 to 60% of itself, and typically moves a centre by 0.1 eV, or by 0.3 for an early metal's d and 0.7 for a metal's p."}, "notes": ["Our DFT code projects the states on free atoms' orbitals, made orthogonal by Löwdin's method, and our own script averages over energy, so counts and shares are approximate.", "A shell's centre is the mean energy of the middle 80% of its filled states, over all its element's atoms, and its marks are the means around their 10% and 90% points. Its count includes its share of the bonds, so a formally empty shell has one too.", "In our tests against measurement (in arXiv:1505.05245 and arXiv:2007.11150), r²SCAN put the d states of Zn and Cd 1.6 to 3.2 eV too high.", "Energies are from the Fermi level, and states are counted down to −12 eV, or −17 for Zn 3d, Ga 4s and Ga 4p. A shell may have gaps between its marks, so its centre is a mean and needn't be a level. Weight in a distant band can pull a mark far out, and the centre too.", "Densities of states are of both spins, and are converged to about 5%, except beside narrow peaks and in dips. Those at the Fermi level are averaged over about 0.1 eV, so beside a steep edge they take in its tail.", "The rest of the states lies in shells that aren't named, such as most elements' outer s, or in no orbital, as between the atoms. Most metals' empty p shells aren't projected on, so their neighbours' counts and shares take in part of that weight."], "structure": {"cell": {"a": 5.832, "b": 4.055, "c": 6.382, "beta": 96.19}, "sites": [["Mg", "2e", 0.2476, 0.25, 0.2393], ["Pd", "2e", 0.0375, 0.25, 0.822], ["Pd", "2e", 0.4711, 0.25, 0.6639], ["Zn", "2e", 0.6724, 0.25, 0.0503], ["Ga", "2e", 0.8152, 0.25, 0.4405]], "relaxed_in": "r²SCAN", "starting_structure": "a calculated one from the Alexandria database"}, "values": {"filled_shells": {"Pd 4d": {"electrons_per_atom": 9.5, "centre_eV": -3.35, "lower_mark_eV": -5.0, "upper_mark_eV": -1.9}, "Zn 3d": {"electrons_per_atom": 10.0, "centre_eV": -7.51, "lower_mark_eV": -7.7, "upper_mark_eV": -7.1}, "Ga 4s": {"electrons_per_atom": 1.3, "centre_eV": -6.74, "lower_mark_eV": -9.4, "upper_mark_eV": -1.3}, "Ga 4p": {"electrons_per_atom": 2.6, "centre_eV": -3.55, "lower_mark_eV": -7.2, "upper_mark_eV": -0.6}}, "states_at_the_fermi_level_per_eV_per_atom": 0.25, "mean_states_per_eV_per_atom_in_ranges_from_the_fermi_level": {"−1.5 to 0 eV": 0.35, "−0.3 to 0 eV": 0.27, "0 to 0.3 eV": 0.23, "0 to 1.5 eV": 0.24}, "shares_at_the_fermi_level_percent": {"Ga 4p": 29, "Pd 4d": 25, "Ga 4s": 8, "the rest": 38}, "states_at_the_fermi_level_per_eV_per_atom_of_its_element": {"Pd 4d": 0.16, "Zn 3d": 0.006, "Ga 4s": 0.1, "Ga 4p": 0.37}}, "ground_state": {"method": "r²SCAN", "program": "our DFT code", "energy_above_hull_meV_per_atom": 40, "magnetic_order": "none"}, "notes_on_the_results": {"notes": ["Within 1.5 eV of the Fermi level the density of states, per eV and atom and averaged over about 0.1 eV, is highest (0.40) at the lower end of that range. Within 1.5 eV of the Fermi level it is lowest (0.21) at +0.50 eV."]}, "run_times": {"this_property": ["Our DFT code, r²SCAN single point with density of states (10 atoms, 324 k-points, 2,112-point k-mesh for the density of states): 44 s on 16 vCPUs (AMD EPYC)."]}}